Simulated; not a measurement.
{"formula": "Cs2TlIBr2", "space_group": "I4/mmm", "property": "band gap", "method": {"name": "HSE06, without phonons or spin–orbit coupling, but for the values that name the coupling", "program": "dft", "known_error": "In our tests on ten halides of Tl or Pb, HSE06 without spin–orbit coupling missed the measured gap by 0.3 eV on average, either way."}, "notes": ["The change that spin–orbit coupling makes to the gap is from HSE06 made self-consistent with it.", "In our tests on five halides of Tl or Pb, HSE06's gap with the coupling was 0.4 to 1.0 eV narrower than the measured one.", "Coordinates of k are in the reciprocal axes of the conventional cell."], "values": {"band_gap_eV": 3.53, "gap_type": "direct", "valence_top_at": "zone-boundary point k = (0.5, 0, 0.5)", "conduction_bottom_at": "zone-boundary point k = (0.5, 0, 0.5)", "least_direct_gap_eV": 3.53, "band_gap_with_spin_orbit_eV": 3.09, "least_direct_gap_with_spin_orbit_eV": 3.09}, "structure": {"cell": {"a": 5.027, "c": 21.482}, "sites": [["Cs", "4e", 0, 0, 0.3283], ["Tl", "2a", 0, 0, 0], ["I", "2b", 0, 0, 0.5], ["Br", "4e", 0, 0, 0.1583]], "relaxed_in": "r²SCAN+rVV10", "starting_structure": "a calculated one, made by putting other elements into a structure from the Materials Project or the Crystallography Open Database and relaxing it with the learned potential PET-OMat"}, "ground_state": {"method": "r²SCAN+rVV10", "program": "dft", "energy_above_hull_meV_per_atom": 51, "band_gap_eV": 3.15, "band_gap_with_spin_orbit_eV": 2.71, "magnetic_order": "none"}, "run_times": {"this_property": ["HSE06 single point with band energies (6 atoms, 25 k-points, bands at 1 k-point): 11 s on 16 vCPUs (Intel Xeon).", "HSE06+SOC single point with band energies (6 atoms, 25 k-points, bands at 1 k-point): 18 s on 16 vCPUs (AMD EPYC).", "Together these used 7.7 vCPU-minutes."]}}